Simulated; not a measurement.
{"title": "The residual resistivity of RhAl (CsCl type) with Rh on sites of Al, 6.1 for each 100 of all its sites, which is 12% of its Al sites", "composition, at.%": {"Rh": 56.1, "Al": 43.9}, "the perfect crystal": "RhAl (CsCl type), Pm-3m (221)", "series": ["The residual resistivity of RhAl (CsCl type) with Rh on sites of Al", "The residual resistivity of RhAl (CsCl type) with defects, about 6 for each 100 of all the crystal's sites", "The residual resistivity of aluminides with the other element on sites of Al, about 6 for each 100 of all the crystal's sites"], "method": "The Kubo–Greenwood formula, summed by our own script on the levels and velocities of plane-wave PAW DFT in VASP 6.6.1, in r²SCAN, PBEsol and LDA, all on structures that PBEsol relaxed at 400 eV on 2×2×2 k-points. Each method has one self-consistent run on each cell, on 8 other inequivalent k-points, at 400 eV, with a Gaussian smearing of 0.1 eV and the PBE PAW datasets Al and Rh. The runs have no spin, and no moments were tried. A periodic cell conducts perfectly by itself, so each one's conductivity, as a mean over directions, was summed with an added scattering rate η of 0.1 to 0.5 eV (a Lorentzian's half width), and fitted to 1/(ρ + aη) + cη. The result is the cells' mean ρ, and the extrapolation is our own. The atoms are at rest, so it leaves out phonons, as well as grain boundaries, surfaces, spin–orbit coupling and localisation beyond the cell.", "structures found by": "Three supercells of different shapes each had 106 Rh and 106 Al sites. In each, 13 random Al atoms were replaced by Rh. Each cell was shaken and relaxed on the learned potential PET-MAD, and PBEsol then relaxed its atoms and its cell. The disorder is frozen in, and wasn't annealed. We didn't calculate whether the crystal would hold so much, or would hold it in this form, so a real film may instead have other defects, clusters or a second phase.", "our tests": "We compared about 680 of our results with about 3 defects for each 100 sites, in PBEsol, with the dilute limit by another method and program, which they needn't match exactly. In hosts with ample carriers, about 530 defects with no spin gave a median of 0.99 times that limit, with four fifths between 0.78 and 1.22 times, and all between 0.3 and 2.5. Another 70 weak scatterers, whose limit is under 5 µΩ·cm, gave 0.8 to 2.3 times, and 34 that were run with spin 0.2 to 1.9. In semimetals and other hosts with few carriers, 46 gave 0.1 to 3.3 times. That leaves out the cases that we call unresolved and ten whose guests lay in another place, and no larger amount was compared. The functionals share these errors, so their spread is no bound on them.", "lab check": "This method narrowly passed its lab check on crystals. r²SCAN (or PBEsol, for three with moments) was off by a factor of 1.32 on average, where our limit for passing is 1.35, against the measured residual resistivities of 21 crystals with 2 to 26% of vacancies or solutes. It gave 0.6 to 1.3 times the measured value, but 3.5 times for one nitride whose perfect crystal is unstable. It put in the right order all ten pairs that differ only in amount, and whose measured values differ by over 20%. None had interstitials or exchanged atoms, and none was of NiAl, TiN, Ru, Mo, Rh or Ir.", "results": {"r²SCAN": {"the residual resistivity, in µΩ·cm": 175, "the same from each cell alone, µΩ·cm": [166, 168, 191], "the same from η of 0.2 to 0.6 eV, µΩ·cm": 185, "the same for the perfect crystal, which should give zero, µΩ·cm": 0.7, "states at the Fermi level, per eV and atom": 0.53, "the perfect crystal's states there": 0.23}, "PBEsol": {"the residual resistivity, in µΩ·cm": 173, "the same from each cell alone, µΩ·cm": [164, 165, 190], "the same from η of 0.2 to 0.6 eV, µΩ·cm": 183, "the same for the perfect crystal, which should give zero, µΩ·cm": 0.7, "states at the Fermi level, per eV and atom": 0.55, "the perfect crystal's states there": 0.25}, "LDA": {"the residual resistivity, in µΩ·cm": 172, "the same from each cell alone, µΩ·cm": [163, 164, 189], "the same from η of 0.2 to 0.6 eV, µΩ·cm": 182, "the same for the perfect crystal, which should give zero, µΩ·cm": 0.7, "states at the Fermi level, per eV and atom": 0.54, "the perfect crystal's states there": 0.25}}, "the methods' range, as % of their mean": 2, "the resistivity over the number of defects for each 100 of all the sites, µΩ·cm": {"r²SCAN": 29, "PBEsol": 28, "LDA": 28}, "the relaxed cells, in PBEsol": {"density, g/cm³": 8.71, "the perfect crystal's density, g/cm³": 8.22, "swelling over the perfect crystal with as many sites, % by volume (unsure by 0.5 points or more)": 1.2, "the largest principal strain of any cell against the perfect crystal, at equal volumes, % (unsure by up to 2 points)": 1.5, "rms move of the atoms from their sites, Å": 0.09, "shortest and typical distance from an atom of the first element to the nearest of the second, Å": {"Al–Al": [2.84, 2.95], "Al–Rh": [2.44, 2.53], "Rh–Rh": [2.56, 2.68]}}, "the first cell": {"vectors, Å": [[-0.001, -11.924, 5.987], [2.977, -5.955, -11.962], [14.894, 2.981, 2.991]], "atoms, Å": [["Al", 4.4, -10.42, -7.45], ["Al", 4.37, -16.51, -4.49], ["Al", 4.57, -13.43, -4.59], ["Al", 4.46, -13.4, -1.53], ["Al", 4.46, -10.42, -4.48], ["Al", 4.48, -10.43, -1.5], ["Al", 4.42, -10.43, 1.44], ["Al", 4.52, -10.56, 4.51], ["Al", 4.47, -7.45, -7.48], ["Al", 4.46, -7.43, -4.47], ["Al", 4.47, -7.4, -1.44], ["Al", 4.52, -7.43, 4.59], ["Al", 4.45, -4.47, -7.48], ["Al", 4.51, -4.45, -4.48], ["Al", 4.44, -4.51, -1.39], ["Al", 7.44, -10.35, -7.49], ["Al", 4.53, -13.43, 1.5], ["Al", 4.47, -1.5, -1.47], ["Al", 4.4, -1.56, 1.49], ["Al", 7.43, -16.42, -4.45], ["Al", 7.42, -13.43, -1.54], ["Al", 7.43, -10.41, -4.46], ["Al", 7.49, -10.42, -1.49], ["Al", 7.39, -10.45, 1.45], ["Al", 7.56, -10.43, 4.48], ["Al", 7.45, -7.43, -7.46], ["Al", 7.44, -7.37, -4.48], ["Al", 7.46, -7.45, -1.51], ["Al", 7.35, -7.45, 1.6], ["Al", 10.32, -13.41, -4.59], ["Al", 7.44, -4.46, -7.44], ["Al", 7.47, -4.46, -1.54], ["Al", 7.42, -4.47, 1.5], ["Al", 10.47, -10.39, -7.45], ["Al", 7.54, -1.48, -1.56], ["Al", 7.43, -1.52, 1.53], ["Al", 10.42, -7.44, -7.46], ["Al", 10.41, -4.47, -10.42], ["Al", 10.45, -13.35, -1.53], ["Al", 10.43, -10.41, -4.41], ["Al", 10.43, -10.42, 1.4], ["Al", 10.43, -7.43, -4.48], ["Al", 10.42, -7.5, -1.49], ["Al", 10.42, -7.44, 1.5], ["Al", 10.33, -7.51, 4.49], ["Al", 13.39, -13.41, -4.48], ["Al", 10.45, -4.48, -7.5], ["Al", 10.38, -4.46, -4.5], ["Al", 10.47, -4.47, -1.43], ["Al", 10.42, -4.47, 1.51], ["Al", 10.42, -4.48, 4.5], ["Al", 10.37, -1.52, -4.46], ["Al", 10.43, -1.49, 1.48], ["Al", 13.41, -7.44, -7.46], ["Al", 10.43, 1.47, 1.48], ["Al", 13.48, -13.42, -1.49], ["Al", 13.41, -10.43, -4.48], ["Al", 13.34, -10.43, -1.5], ["Al", 13.43, -10.41, 1.48], ["Al", 13.32, -10.45, 4.47], ["Al", 13.42, -7.43, -4.48], ["Al", 13.41, -7.45, -1.49], ["Al", 13.42, -7.44, 1.52], ["Al", 13.4, -7.46, 4.47], ["Al", 13.36, -7.44, 7.51], ["Al", 13.41, -4.46, -7.47], ["Al", 13.39, -4.47, -4.47], ["Al", 13.4, -4.46, -1.49], ["Al", 13.39, -4.46, 1.5], ["Al", 13.39, -4.46, 4.48], ["Al", 16.42, -10.41, -4.48], ["Al", 13.43, -1.51, -4.5], ["Al", 13.32, -1.46, -1.51], ["Al", 13.41, -1.51, 1.52], ["Al", 13.41, -1.48, 4.5], ["Al", 13.41, 1.5, 1.49], ["Al", 16.49, -4.36, -7.49], ["Al", 16.39, -10.47, -1.5], ["Al", 16.38, -10.43, 1.5], ["Al", 1.49, -13.38, 1.5], ["Al", 16.38, -7.46, -4.47], ["Al", 16.39, -7.46, -1.48], ["Al", 1.49, -10.44, -1.45], ["Al", 1.46, -10.38, 4.34], ["Al", 16.36, -4.47, -4.44], ["Al", 16.38, -4.46, -1.48], ["Al", 1.46, -7.46, -1.51], ["Al", 1.6, -7.57, 1.65], ["Al", 16.37, -1.46, -4.52], ["Al", 1.48, -4.45, -4.49], ["Al", 1.45, -4.47, -1.52], ["Al", 1.52, -4.4, 1.51], ["Al", 1.48, -1.51, -1.52], ["Rh", 14.87, -2.96, 5.96], ["Rh", 14.91, -8.93, 8.78], ["Rh", 2.96, -14.89, -5.98], ["Rh", 3.0, -14.86, -2.98], ["Rh", 2.96, -11.91, -5.95], ["Rh", 2.98, -11.91, -3.0], ["Rh", 3.0, -11.96, -0.03], ["Rh", 3.02, -11.99, 2.99], ["Rh", 2.93, -8.94, -8.91], ["Rh", 2.96, -8.92, -5.95], ["Rh", 2.98, -8.93, -3.01], ["Rh", 3.0, -8.92, -0.11], ["Rh", 4.47, -7.3, 1.56], ["Rh", 3.2, -9.02, 3.11], ["Rh", 2.96, -5.97, -8.79], ["Rh", 2.97, -5.95, -5.93], ["Rh", 2.96, -5.96, -3.0], ["Rh", 2.83, -5.98, -0.05], ["Rh", 4.46, -4.58, 1.46], ["Rh", 2.93, -5.84, 3.09], ["Rh", 2.96, -2.98, -5.98], ["Rh", 2.96, -3.0, -3.01], ["Rh", 2.94, -2.98, -0.07], ["Rh", 2.99, -0.04, -0.04], ["Rh", 5.95, -15.09, -5.99], ["Rh", 7.45, -13.43, -4.59], ["Rh", 5.93, -14.94, -3.01], ["Rh", 5.96, -11.78, -5.99], ["Rh", 5.94, -11.89, -2.99], ["Rh", 5.95, -11.94, -0.02], ["Rh", 5.97, -11.96, 3.0], ["Rh", 5.95, -8.91, -8.9], ["Rh", 5.95, -8.89, -5.95], ["Rh", 5.94, -8.92, -2.99], ["Rh", 5.95, -8.95, -0.03], ["Rh", 5.95, -9.07, 3.0], ["Rh", 7.39, -7.48, 4.52], ["Rh", 5.96, -9.13, 5.97], ["Rh", 5.99, -5.95, -8.93], ["Rh", 5.94, -5.96, -5.98], ["Rh", 7.46, -4.31, -4.48], ["Rh", 5.93, -5.96, -3.0], ["Rh", 6.09, -5.96, -0.07], ["Rh", 6.01, -5.85, 3.1], ["Rh", 5.88, -2.98, -6.09], ["Rh", 7.48, -1.69, -4.47], ["Rh", 5.85, -3.01, -2.87], ["Rh", 6.0, -2.96, 0.01], ["Rh", 5.98, -2.94, 3.01], ["Rh", 5.97, -0.07, 0.02], ["Rh", 8.96, -14.93, -3.0], ["Rh", 8.94, -11.73, -5.97], ["Rh", 8.91, -11.93, -3.01], ["Rh", 10.41, -10.43, -1.48], ["Rh", 8.89, -11.97, -0.02], ["Rh", 8.9, -11.84, 2.83], ["Rh", 10.41, -10.57, 4.49], ["Rh", 8.94, -8.87, -5.96], ["Rh", 8.9, -8.9, -3.02], ["Rh", 8.89, -8.89, 0.02], ["Rh", 8.95, -8.95, 2.9], ["Rh", 8.96, -8.97, 6.09], ["Rh", 8.93, -5.97, -8.96], ["Rh", 8.96, -5.95, -6.0], ["Rh", 8.98, -5.97, -2.96], ["Rh", 8.97, -5.96, 0.01], ["Rh", 8.96, -5.93, 2.99], ["Rh", 9.03, -2.98, -6.12], ["Rh", 9.05, -3.07, -2.86], ["Rh", 10.4, -1.31, -1.51], ["Rh", 8.95, -3.0, 0.06], ["Rh", 8.95, -2.96, 3.02], ["Rh", 8.87, -0.01, 0.15], ["Rh", 11.91, -14.9, -2.96], ["Rh", 11.92, -11.87, -5.96], ["Rh", 11.94, -11.95, -3.02], ["Rh", 11.95, -11.96, -0.01], ["Rh", 11.96, -11.91, 2.85], ["Rh", 11.92, -8.91, -5.96], ["Rh", 11.95, -8.9, -3.01], ["Rh", 11.95, -8.89, 0.02], ["Rh", 11.91, -8.92, 2.97], ["Rh", 11.9, -8.91, 5.99], ["Rh", 11.92, -5.96, -8.92], ["Rh", 11.92, -5.95, -5.96], ["Rh", 11.93, -5.95, -2.98], ["Rh", 11.93, -5.96, 0.01], ["Rh", 11.9, -5.96, 3.0], ["Rh", 11.87, -5.96, 5.97], ["Rh", 11.93, -2.98, -5.98], ["Rh", 11.94, -3.0, -3.0], ["Rh", 11.92, -2.98, 0.03], ["Rh", 11.9, -2.98, 3.01], ["Rh", 11.98, 0.0, 0.13], ["Rh", 11.92, 0.0, 3.05], ["Rh", 14.85, -14.94, -3.01], ["Rh", 16.42, -13.47, -1.5], ["Rh", 14.87, -11.89, -3.01], ["Rh", 14.89, -11.9, 0.02], ["Rh", 14.9, -11.92, 3.0], ["Rh", 14.88, -8.93, -5.97], ["Rh", 14.89, -8.93, -2.99], ["Rh", 14.91, -8.93, -0.01], ["Rh", 14.89, -8.95, 2.98], ["Rh", 1.54, -10.35, 1.55], ["Rh", 14.85, -8.98, 5.92], ["Rh", 14.89, -5.96, -5.96], ["Rh", 14.89, -5.95, -2.97], ["Rh", 14.89, -5.96, -0.01], ["Rh", 14.86, -5.93, 2.97], ["Rh", 14.73, -5.95, 5.97], ["Rh", 4.54, -13.48, -7.5], ["Rh", 14.87, -3.02, -5.93], ["Rh", 14.89, -2.97, -2.96], ["Rh", 14.88, -2.98, -0.01], ["Rh", 14.86, -2.99, 3.0], ["Rh", 14.89, -0.02, -0.03], ["Rh", 14.86, -0.03, 2.96], ["Rh", 4.41, -7.41, -10.46]]}, "run_times": ["relaxations with the learned potential PET-MAD, and not DFT, 4 runs (212 atoms): 34 to 993 s each on 4 vCPUs (AMD EPYC).", "PBEsol relaxation, in VASP, 4 runs (212 atoms): 643 to 5,397 s each on 32 vCPUs (AMD EPYC).", "r²SCAN single point with optical matrix elements, in VASP, 6 runs (212 atoms): 1,139 to 4,531 s each on 32 vCPUs (AMD EPYC, Intel Xeon).", "PBEsol single point with optical matrix elements, in VASP, 6 runs (212 atoms): 793 to 3,124 s each on 32 vCPUs (AMD EPYC, Intel Xeon).", "LDA single point with optical matrix elements, in VASP, 6 runs (212 atoms): 850 to 2,689 s each on 32 vCPUs (AMD EPYC, Intel Xeon)."]}